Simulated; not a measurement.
{"formula": "Ba2MgP2", "space_group": "Ibam", "property": "relaxed structure and formation energy", "method": {"name": "r²SCAN+rVV10", "program": "dft", "known_error": "On compounds with a large volume per atom in our tests, it missed measured formation enthalpies by 0.06 eV per atom and volumes by 1.7% on average. Its competing phases and elements may have used any of our builds. Put on one zero, their energies agreed within 0.13 meV per atom in nine of ten, but about one magnetic run in fifty ended in another state."}, "notes": ["A learned potential took the relaxation's first steps, and DFT finished it. No distortion of lower symmetry was looked for, except any that an order of spins or orbitals brings, so the crystal may be unstable against one.", "The hull is built from a list of measured and predicted phases of these elements, in the same method. Most of those were relaxed by a learned potential and then loosely by DFT, which in a few left the potential's cell as it was.", "The formation energy is relative to bcc Ba, hcp Mg and black P (measured enthalpies usually start from red P or else from white P, which lies higher)."], "caution": "Some of these results are doubtful; see the notes after them.", "structure": {"cell": {"a": 7.023, "b": 13.079, "c": 6.462}, "sites": [["Ba", "8j", 0.1725, 0.3564, 0], ["Mg", "4a", 0, 0, 0.25], ["P", "8j", 0.2095, 0.1078, 0]], "relaxed_in": "r²SCAN+rVV10", "before_relaxation": {"source": "a calculated one from the Alexandria database", "space_group": "Ibam", "cell": {"a": 7.113, "b": 13.148, "c": 6.519}, "sites": [["Ba", "8j", 0.1723, 0.3567, 0], ["Mg", "4a", 0, 0, 0.25], ["P", "8j", 0.2106, 0.1077, 0]]}}, "values": {"formation_energy_eV_per_atom": -1.214, "energy_above_hull_meV_per_atom": 0, "cohesive_energy_eV_per_atom": 3.89, "band_gap_eV": 0.87, "gap_is_direct": true, "least_direct_gap_eV": 0.87, "density_g_per_cm3": 4.04, "volume_Å3_per_atom": 29.68, "magnetic_order": "none", "dimensions_of_bonding": 3, "is_polar": false, "nearest_neighbours_Å": {"Mg–P": 2.6, "Ba–P": 3.26}, "neighbours": {"Ba": "6 P (5 at 3.26 to 3.39 and 1 at 3.80 Å) and 2 Mg at 3.38 Å [BaP₆ octahedron, uneven bonds, angles 69 to 103°]", "Mg": "4 P at 2.60 Å [MgP₄ tetrahedron, angles 103 to 114°]", "P": "2 Mg at 2.60 Å (77° apart) and 6 Ba (5 at 3.26 to 3.39 and 1 at 3.80 Å)"}, "shortest_distances_of_other_pairs_Å": {"Mg–Mg": 3.23}, "lowest_mixture_of_other_formulas": [{"formula": "Ba3P2", "space_group": "I-42d", "share_of_atoms": 0.5, "formation_energy_eV_per_atom": -1.259, "structure_is_from": "the Materials Project"}, {"formula": "BaMg2P2", "space_group": "P-3m1", "share_of_atoms": 0.5, "formation_energy_eV_per_atom": -1.133, "structure_is_from": "the Materials Project"}], "energy_above_that_mixture_meV_per_atom": -18}, "notes_on_the_results": {"notes": ["Through its 6 P, Ba shares faces with 2 Mg, edges with 12 Ba, and corners with 6 Ba (Ba–P–Ba 147 to 170°) and 6 Mg. Through its 4 P, Mg shares faces with 4 Ba, edges with 2 Mg, and corners with 12 Ba.", "Another structure of this formula, one from OQMD in space group Cmc2_1, lies 5 meV per atom above the crystal, which counts as a tie, and its volume is about 2% larger.", "The relaxed crystal is itself among the listed phases, one from our own calculations.", "No moments survive from a start with parallel spins.", "The band gap is direct, at the zone-boundary point k = (0, 1, 0). Here k is in the reciprocal axes of the conventional cell.", "At its size, the gap in r²SCAN+rVV10 is typically 20 to 40% too narrow, by our tests, and can be under half the real one."]}, "run_times": {"relaxation_and_ground_state": ["The learned potential PET-MAD, first guess at the structure, which DFT may not use (10 atoms): 13 s on 4 vCPUs (AMD EPYC).", "r²SCAN+rVV10 single point, 2 runs (10 atoms): 16 s (32 k-points, spin-polarised) and 16 s (128 k-points) on 4 vCPUs (AMD EPYC).", "r²SCAN+rVV10 relaxation (10 atoms, 72 k-points, 6 steps): 9 s on 16 vCPUs (AMD EPYC).", "r²SCAN+rVV10 single point with band energies (10 atoms, 75 k-points, bands at 95 k-points): 9 s on 16 vCPUs (AMD EPYC).", "r²SCAN+rVV10 single point with band energies (10 atoms, 75 k-points, bands at 4 k-points): 12 s on 4 vCPUs (AMD EPYC).", "Together these used 8.6 vCPU-minutes."]}}